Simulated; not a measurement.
{"formula": "FeNb2O6", "space_group": "Pbcn", "property": "relaxed structure and formation energy", "method": {"name": "r²SCAN+U (U = 2.5 eV on Fe)", "program": "dft", "known_error": "On oxides and halides with a U in our tests, it missed measured formation enthalpies by 0.03 eV per atom and volumes by 1% on average. Its competing phases and elements may have used any of our builds. Put on one zero, their energies agreed within 0.13 meV per atom in nine of ten, but about one magnetic run in fifty ended in another state."}, "notes": ["A learned potential took the relaxation's first steps, and DFT finished it. No distortion of lower symmetry was looked for, except any that an order of spins or orbitals brings, so the crystal may be unstable against one.", "The energies of the metals with a U, and of O₂, F₂ and Cl₂, each have a shift that is fitted to measured formation enthalpies.", "A label such as O1 counts that element's sites, in the structure's order.", "The formation energy is relative to Fe's fitted energy, bcc Nb and O₂'s fitted energy.", "In our tests on oxides, the gap in r²SCAN with a U missed measured ones by 0.5 eV on average, and was about as often too wide as too narrow.", "r²SCAN+U can choose the wrong magnetic order, or give one to a crystal that really has none."], "caution": "Some of these results are doubtful; see the notes after them.", "values": {"formation_energy_eV_per_atom": -2.717, "energy_above_hull_meV_per_atom": 0, "band_gap_eV": 1.9, "gap_is_direct": true, "least_direct_gap_eV": 1.9, "density_g_per_cm3": 5.39, "volume_Å3_per_atom": 11.55, "magnetic_order": "antiferromagnetic", "kind_of_order_is_decided_in_this_method": false, "net_moment_μB_per_formula_unit": 0.0, "dimensions_of_bonding": 3, "is_polar": false, "nearest_neighbours_Å": {"Nb–O": 1.8, "Fe–O": 2.11}, "neighbours": {"Fe": "6 O (2 at 2.11 and 4 at 2.14 Å) [FeO₆ octahedron, angles 80 to 102°]", "Nb": "6 O at 1.80 to 2.32 Å [NbO₆ octahedron, uneven bonds, angles 75 to 106°]", "O1": "1 Nb at 1.80 Å and 2 Fe at 2.14 Å", "O2": "2 Nb at 1.92 and 2.08 Å and 1 Fe at 2.11 Å", "O3": "3 Nb (1 at 1.95, 1 at 2.07 and 1 at 2.32 Å, the nearest two 132° apart)"}, "shortest_distances_of_other_pairs_Å": {"Fe–Fe": 3.18, "Nb–Nb": 3.29, "Fe–Nb": 3.5}, "lowest_mixture_of_other_formulas": [{"formula": "Nb2O5", "space_group": "C2/c", "share_of_atoms": 0.583, "formation_energy_eV_per_atom": -2.995, "structure_is_from": "the Materials Project"}, {"formula": "Fe4Nb2O9", "space_group": "Cc", "share_of_atoms": 0.417, "formation_energy_eV_per_atom": -2.208, "structure_is_from": "the Materials Project"}], "energy_above_that_mixture_meV_per_atom": -50}, "measured": ["Measured at an unlisted temperature: a = 14.266 Å, b = 5.733 Å and c = 5.049 Å (Bordet et al., Journal of Solid State Chemistry, 1986; COD 1008356). The relaxed volume is 0.7% larger. In the measured cell, the relaxed fractional coordinates put every atom within 0.04 Å of its measured place.", "Measured: band gap 2.08 eV (columbite, Fe2+ to Nb5+ charge transfer).", "Measured: optical gap 2.08 eV (columbite, Fe2+ to Nb5+ charge-transfer transition).", "Measured: volume 11.43 Å³/atom (diffraction).", "Measured: volume 11.47 Å³/atom (diffraction)."], "structure": {"cell": {"a": 14.284, "b": 5.765, "c": 5.051}, "sites": [["Fe", "4c", 0, 0.168, 0.25], ["Nb", "8d", 0.1607, 0.3171, 0.7453], ["O", "8d", 0.0807, 0.1155, 0.8985], ["O", "8d", 0.0966, 0.3987, 0.4234], ["O", "8d", 0.2444, 0.3736, 0.0724]], "relaxed_in": "r²SCAN+U (U = 2.5 eV on Fe)", "before_relaxation": {"source": "a measured one from the Crystallography Open Database", "space_group": "Pbcn", "cell": {"a": 14.266, "b": 5.733, "c": 5.049}, "sites": [["Fe", "4c", 0, 0.1689, 0.25], ["Nb", "8d", 0.1611, 0.3191, 0.7494], ["O", "8d", 0.0811, 0.1163, 0.901], ["O", "8d", 0.0963, 0.3959, 0.4273], ["O", "8d", 0.244, 0.3764, 0.0793]]}}, "notes_on_the_results": {"notes": ["The hull is built from a list of measured and predicted phases of these elements, in the same method. Most of those were relaxed by a learned potential and then loosely by DFT, which in a few left the potential's cell as it was. Where a further search of such a phase's structure and magnetic order ended lower and lowers the hull, that result counts.", "Through its 6 O, Fe shares edges with 2 Fe, and corners with 8 Nb. Through its 6 O, Nb shares edges with 2 Nb, and corners with 4 Fe and 4 Nb (Nb–O–Nb 129 to 132°).", "Another structure of this formula, one built by analogy with a form of FeTa₂O₆, in space group P4_2/mnm, lies 23 meV per atom above the crystal.", "The relaxed crystal is itself among the listed phases, one from the Materials Project, and the Materials Project or the COD lists a sample in its space group.", "The magnetic order is undecided, since the lowest states are too close to rank with confidence.", "The gap depends on the order: in r²SCAN+U and on the same k-points, another state, with a net moment of 4.0 μB per formula unit, has a gap that is 0.11 eV narrower.", "Occupations of the d shells' natural orbitals, out of 1 for each spin, with U = 2.5 eV on Fe: Fe, majority 1.00 × 2, 0.99, 0.98 × 2 and minority 0.97, 0.10, 0.09, 0.03 × 2.", "The electrons with a U may settle in several states, and this is the lowest that a search found in this cell.", "The band gap is direct, at a point near k = (0.5, 0, 0.1). The valence bands are as high at Γ, to within 0.01 eV. Here k is in the reciprocal axes of the conventional cell."]}, "run_times": {"relaxation_and_ground_state": ["The learned potential PET-OMat, first guess at the structure, which DFT may not use (36 atoms): 10 s on 4 vCPUs (Intel Xeon).", "r²SCAN+U single point, 9 runs (36 atoms): from 16 s (24 k-points, light settings) to 62 s (24 k-points, spin-polarised, light settings) on 4 vCPUs (AMD EPYC), summing to 5.8 min.", "r²SCAN+U single point, 14 runs (spin-polarised): from 13 s (36 atoms, 24 k-points, light settings) to 88 s (72 atoms, 16 k-points, light settings) on 16 vCPUs, summing to 8.6 min.", "r²SCAN+U search for the lowest filling of the orbitals, 2 runs (36 atoms, 9 k-points, spin-polarised, light settings): 27 s to 13 min each on 4 vCPUs (AMD EPYC).", "r²SCAN+U relaxation (36 atoms, 24 k-points, spin-polarised, 6 steps): 26 s on 16 vCPUs (AMD EPYC).", "r²SCAN+U single point with band energies, 2 runs (36 atoms, 100 k-points, spin-polarised): 29 s (bands at 24 k-points) and 5.4 min (bands at 59 k-points) on 16 vCPUs.", "Together these used 5.3 vCPU-hours."]}}